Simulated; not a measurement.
{"material": "amorphous SiO₂/largely crystalline HfO₂ with an oxide layer of 75% Al and 25% Zr", "family": "dipole layers between amorphous silica and largely crystalline hafnia", "design": {"dopant": "Al", "codopant": "Zr", "share": 25}, "added_cations_1e14_per_cm2": {"Al": 5.44, "Zr": 1.81}, "method": "Learned potentials made this structure. NEP89 quenched the two films, and PET-MAD relaxed them, and then, with every mass set to 25 u, melted the middle of the stack at 5000 K, held it at 3200 K for 4.5 ps, cooled it to 1400 K in 9 ps and then to 100 K, and relaxed it. r²SCAN at 500 eV (PAW, Γ point, dipole correction) then relaxed it for up to 12 steps, towards 0.12 eV/Å. Atoms tagged 0 stayed where the potentials put them, and those tagged 2 moved as one body. The undoped stacks' and crystalline oxides' values were calculated beforehand in the DFT code, with the same PAW files. A threshold shift is the vacuum step of a blank, which is the same stack with a layer of HfO₂, less this stack's.", "check_against_measurements": "This method missed its check: for six elements, differences between mean shifts were 0.32 V off, where 0.25 was allowed and predicting no change gives 0.44. That supports a large change's direction, and not its size. The other quantities are unchecked. Measured with Al alone, in other stacks: +40 mV for each 10¹⁴/cm² (Suarez-Segovia et al., IEEE Electron Device Letters), and +0.12 V for 0.56 nm of its oxide (Zheng et al., IEEE Transactions on Electron Devices, 2022). No measured shift was compared for Zr.", "limits": "There is no silicon channel, gate metal or fixed charge, and the layer was put at the interface by hand. The potentials have no explicit long-range electrostatics. PET-MAD's energies favour large dipoles more than r²SCAN's do, so it probably exaggerates differences between layers. The slab's free faces can set its gap. The melt's height is fixed by an assumed volume for each oxide, which the added thickness mostly repeats.", "note": "This is one small glass. Its step scatters from glass to glass by 0.6 to 1.2 V, depending on the layer, so only the mean of many is a prediction. A state's shares are as the DFT code divides it among the atoms, and another division would give other shares.", "zero_of_the_shifts": "The blank only adds HfO₂ to HfO₂, which should shift nothing, yet its vacuum step lies 0.26 ± 0.05 V from that of the stack with no layer, for an unknown cause. So the zero of these shifts is unsure by about that much, and those from the blank were mostly more negative than the measured ones.", "threshold_shift_of_all_cells_V": {"mean": 0.137, "standard_error": 0.077, "cells": 126, "mean_from_the_stack_with_no_layer": 0.397}, "r2SCAN": {"vacuum_step_hafnia_less_silica_eV": -1.519, "slab_gap_eV": 3.587, "highest_filled_state_shares": {"Si": 0.01, "O": 0.94, "Hf": 0.01, "Zr": 0.0, "Al": 0.03}, "lowest_empty_state_shares": {"Si": 0.0, "O": 0.39, "Hf": 0.6, "Zr": 0.0, "Al": 0.0}, "threshold_shift_V": -0.346, "largest_force_left_eV_per_angstrom": 0.097, "dopants": {"Al": {"effective_coordination_number": 4.23, "oxygen_bond_angstrom": 1.793, "share_of_its_oxygens_on_Si": 0.36, "share_of_its_oxygens_on_Hf": 0.73}, "Zr": {"effective_coordination_number": 4.01, "oxygen_bond_angstrom": 2.021, "share_of_its_oxygens_on_Si": 0.5, "share_of_its_oxygens_on_Hf": 0.5}}, "Si_O_Si_bridges": 40, "oxygens_on_one_Si": 16, "O_O_bonds": 0}, "structure_from_the_learned_potentials": {"cell_angstrom": [10.5, 10.5, 29.0], "elements": "Si O O O O Si O Si O O O O O O O O Si O O O O Si Si O Si Si Si Si O O O O O O O O O Si O O O Si Si O O O Si O Si Si Si Si O O Si O O O O O O O Si Si O O Si Si O Si O O O O O O O Hf O O O O O O Hf Hf Hf Hf Hf Hf Hf O O Hf Hf Hf Hf Hf Hf Hf Hf Hf Hf O O O O O Hf O O O Hf O O Hf O O O O O O O O O O O O O Hf O O Hf O O O O O Hf O O O O O Zr O O O O Al Al O O O O Al Al O O O O Zr Al Al O", "tags": "000001100110010111111111100010001000000110111110011101001001010011111110221112121112121112222121111112212212211121221112221222122211222211122112111111111111111111111", "positions_angstrom": [[9.438, 1.567, 7.58], [3.667, 6.087, 7.74], [10.252, 8.343, 5.96], [7.912, 2.169, 7.733], [0.241, 3.894, 8.861], [0.758, 7.011, 11.562], [4.003, 8.554, 13.576], [0.986, 3.529, 7.488], [6.335, 0.138, 7.495], [4.054, 6.204, 12.069], [4.735, 1.641, 11.661], [3.45, 8.221, 9.263], [4.907, 9.695, 5.603], [1.624, 1.925, 10.956], [9.073, 8.654, 8.459], [2.864, 3.665, 12.762], [1.739, 3.732, 13.885], [7.234, 2.577, 11.712], [9.722, 4.267, 11.144], [9.435, 6.362, 15.224], [9.34, 9.373, 15.466], [5.324, 5.753, 11.168], [7.091, 7.921, 11.968], [1.861, 7.378, 12.664], [10.386, 5.053, 9.881], [6.342, 1.71, 7.85], [2.511, 9.424, 8.673], [1.383, 8.343, 6.163], [7.921, 8.249, 13.345], [2.467, 2.821, 7.61], [5.47, 8.047, 7.543], [5.261, 2.635, 7.034], [6.591, 9.652, 17.616], [9.355, 0.16, 6.799], [1.267, 4.969, 6.814], [10.402, 2.577, 6.724], [9.43, 6.233, 9.2], [3.481, 10.419, 6.015], [10.253, 1.352, 8.974], [1.701, 10.225, 9.786], [5.327, 6.447, 9.704], [2.72, 5.62, 6.493], [2.003, 0.966, 14.456], [6.549, 2.853, 14.305], [5.977, 1.999, 9.415], [6.607, 6.358, 11.957], [9.635, 4.947, 12.614], [7.583, 8.795, 6.214], [6.082, 9.27, 6.679], [5.854, 2.613, 10.897], [3.37, 7.11, 13.198], [9.303, 7.774, 9.749], [2.229, 6.995, 5.729], [10.084, 0.271, 11.495], [9.071, 9.065, 6.87], [2.196, 9.582, 5.444], [8.999, 1.963, 13.579], [1.453, 8.596, 7.769], [3.56, 4.339, 5.826], [8.055, 8.109, 10.693], [3.37, 10.364, 7.655], [1.195, 5.801, 10.551], [4.518, 7.212, 8.552], [3.714, 2.834, 6.513], [5.09, 9.95, 15.114], [5.309, 4.151, 10.934], [0.417, 9.587, 15.976], [7.706, 2.928, 13.247], [3.12, 0.76, 13.28], [0.604, 0.842, 10.315], [2.592, 1.318, 15.885], [3.457, 1.497, 5.584], [0.221, 9.849, 21.529], [3.726, 2.075, 21.737], [1.386, 8.323, 16.205], [5.714, 6.015, 19.026], [5.375, 3.632, 19.98], [7.224, 0.602, 23.118], [1.932, 3.461, 19.916], [7.22, 9.848, 21.531], [0.096, 5.903, 17.654], [5.461, 8.694, 19.757], [0.157, 8.331, 18.432], [5.472, 7.009, 23.549], [7.333, 10.174, 19.471], [3.724, 0.601, 23.117], [5.892, 7.614, 17.884], [5.198, 10.33, 13.054], [1.976, 1.902, 17.695], [1.972, 8.44, 22.014], [8.973, 3.193, 22.033], [8.971, 4.567, 23.503], [1.974, 1.752, 23.553], [7.3, 4.727, 19.496], [5.473, 8.439, 22.013], [0.178, 4.545, 19.362], [10.216, 4.699, 16.025], [5.377, 2.352, 18.38], [3.852, 9.996, 19.424], [1.967, 7.351, 17.955], [3.478, 4.764, 19.375], [7.222, 5.859, 23.128], [3.722, 5.86, 23.127], [6.233, 1.725, 16.632], [8.972, 7.008, 23.549], [5.471, 9.814, 23.48], [6.927, 3.596, 17.959], [1.97, 4.567, 23.502], [5.474, 3.191, 22.034], [4.156, 0.584, 17.747], [8.527, 3.889, 16.023], [0.554, 3.319, 17.604], [0.222, 5.858, 23.126], [3.57, 3.173, 18.038], [3.72, 4.599, 21.548], [0.223, 0.602, 23.117], [9.006, 3.46, 19.941], [8.969, 5.901, 19.602], [0.533, 0.174, 17.224], [0.221, 4.6, 21.547], [5.472, 4.567, 23.502], [7.223, 4.601, 21.547], [1.969, 0.688, 19.344], [0.223, 2.077, 21.738], [8.975, 9.812, 23.482], [1.971, 7.008, 23.547], [5.684, 0.87, 19.727], [3.723, 7.323, 21.732], [0.222, 7.322, 21.73], [8.973, 8.438, 22.014], [8.722, 8.624, 19.872], [1.848, 5.974, 19.574], [1.974, 3.191, 22.033], [8.974, 1.751, 23.555], [7.222, 7.322, 21.731], [7.224, 2.077, 21.739], [9.014, 0.647, 19.224], [6.045, 7.48, 15.762], [0.17, 10.12, 19.317], [5.475, 1.752, 23.556], [1.974, 9.814, 23.482], [7.934, 7.348, 17.478], [5.267, 4.417, 16.052], [3.718, 9.848, 21.529], [8.117, 7.7, 15.361], [4.012, 8.287, 17.199], [2.398, 8.605, 19.582], [0.866, 10.292, 14.516], [7.113, 0.23, 13.217], [2.998, 2.078, 11.995], [9.253, 7.312, 18.644], [1.13, 2.238, 13.991], [0.326, 4.564, 13.705], [3.58, 6.556, 14.761], [9.912, 6.522, 12.362], [6.742, 3.416, 16.0], [4.45, 8.208, 15.361], [2.166, 4.315, 15.339], [3.224, 5.761, 17.487], [8.258, 4.481, 13.242], [0.166, 8.155, 10.583], [9.076, 0.072, 13.242], [3.718, 5.092, 15.9], [5.51, 0.171, 16.612], [5.828, 8.928, 11.801]]}, "structure_after_r2SCAN": {"cell_angstrom": [10.5, 10.5, 29.0], "elements": "Si O O O O Si O Si O O O O O O O O Si O O O O Si Si O Si Si Si Si O O O O O O O O O Si O O O Si Si O O O Si O Si Si Si Si O O Si O O O O O O O Si Si O O Si Si O Si O O O O O O O Hf O O O O O O Hf Hf Hf Hf Hf Hf Hf O O Hf Hf Hf Hf Hf Hf Hf Hf Hf Hf O O O O O Hf O O O Hf O O Hf O O O O O O O O O O O O O Hf O O Hf O O O O O Hf O O O O O Zr O O O O Al Al O O O O Al Al O O O O Zr Al Al O", "tags": "000001100110010111111111100010001000000110111110011101001001010011111110221112121112121112222121111112212212211121221112221222122211222211122112111111111111111111111", "positions_angstrom": [[9.438, 1.567, 7.58], [3.667, 6.087, 7.74], [10.252, 8.343, 5.96], [7.912, 2.169, 7.733], [0.241, 3.894, 8.861], [0.63, 7.006, 11.56], [3.889, 8.523, 13.44], [0.986, 3.529, 7.488], [6.335, 0.138, 7.495], [3.894, 6.188, 11.944], [4.654, 1.642, 11.606], [3.45, 8.221, 9.263], [4.907, 9.695, 5.603], [1.569, 1.96, 10.898], [9.073, 8.654, 8.459], [2.787, 3.671, 12.738], [1.611, 3.72, 13.804], [7.184, 2.539, 11.635], [9.641, 4.237, 11.09], [9.236, 6.37, 15.093], [9.156, 9.382, 15.325], [5.233, 5.738, 11.146], [6.959, 7.927, 11.879], [1.71, 7.362, 12.677], [10.352, 5.04, 9.869], [6.342, 1.71, 7.85], [2.511, 9.424, 8.673], [1.383, 8.343, 6.163], [7.811, 8.31, 13.224], [2.467, 2.821, 7.61], [5.47, 8.047, 7.543], [5.261, 2.635, 7.034], [6.415, 9.67, 17.463], [9.355, 0.16, 6.799], [1.267, 4.969, 6.814], [10.402, 2.577, 6.724], [9.43, 6.233, 9.2], [3.481, 10.419, 6.015], [10.253, 1.352, 8.974], [1.699, 10.213, 9.799], [5.33, 6.428, 9.686], [2.72, 5.62, 6.493], [1.835, 0.952, 14.304], [6.378, 2.867, 14.175], [5.927, 1.981, 9.394], [6.458, 6.372, 12.002], [9.502, 4.929, 12.542], [7.583, 8.795, 6.214], [6.082, 9.27, 6.679], [5.789, 2.603, 10.862], [3.243, 7.078, 13.104], [9.241, 7.759, 9.737], [2.229, 6.995, 5.729], [10.034, 0.276, 11.463], [9.071, 9.065, 6.87], [2.196, 9.582, 5.444], [8.866, 1.923, 13.565], [1.453, 8.596, 7.769], [3.56, 4.339, 5.826], [7.925, 8.028, 10.6], [3.37, 10.364, 7.655], [1.126, 5.798, 10.581], [4.518, 7.212, 8.552], [3.714, 2.834, 6.513], [4.924, 9.964, 14.978], [5.24, 4.136, 10.92], [0.227, 9.596, 15.823], [7.595, 2.888, 13.185], [2.974, 0.738, 13.159], [0.579, 0.831, 10.306], [2.406, 1.305, 15.737], [3.457, 1.497, 5.584], [-0.008, 9.902, 21.35], [3.496, 2.128, 21.558], [1.188, 8.33, 16.048], [5.52, 6.073, 18.89], [5.148, 3.676, 19.796], [6.995, 0.655, 22.939], [1.702, 3.5, 19.748], [6.991, 9.901, 21.352], [-0.116, 5.931, 17.505], [5.236, 8.748, 19.588], [-0.053, 8.358, 18.273], [5.243, 7.062, 23.37], [7.123, 10.251, 19.305], [3.494, 0.654, 22.938], [5.685, 7.66, 17.739], [5.07, 10.324, 12.922], [1.76, 1.936, 17.518], [1.743, 8.493, 21.835], [8.744, 3.246, 21.854], [8.742, 4.62, 23.324], [1.744, 1.805, 23.374], [7.086, 4.782, 19.328], [5.244, 8.492, 21.834], [-0.048, 4.58, 19.195], [10.033, 4.702, 15.878], [5.161, 2.41, 18.186], [3.626, 10.05, 19.253], [1.762, 7.378, 17.806], [3.252, 4.787, 19.216], [6.992, 5.912, 22.949], [3.493, 5.912, 22.948], [6.089, 1.726, 16.495], [8.742, 7.061, 23.37], [5.242, 9.866, 23.302], [6.734, 3.639, 17.799], [1.741, 4.62, 23.323], [5.244, 3.244, 21.855], [3.974, 0.618, 17.578], [8.356, 3.882, 15.876], [0.332, 3.345, 17.445], [-0.007, 5.911, 22.948], [3.335, 3.2, 17.871], [3.491, 4.652, 21.369], [-0.006, 0.655, 22.938], [8.786, 3.505, 19.764], [8.757, 5.956, 19.461], [0.321, 0.191, 17.052], [-0.008, 4.653, 21.368], [5.243, 4.62, 23.323], [6.994, 4.654, 21.368], [1.75, 0.73, 19.165], [-0.006, 2.13, 21.559], [8.746, 9.865, 23.303], [1.742, 7.061, 23.368], [5.473, 0.934, 19.553], [3.493, 7.376, 21.553], [-0.008, 7.375, 21.551], [8.744, 8.491, 21.835], [8.501, 8.686, 19.69], [1.631, 6.016, 19.42], [1.745, 3.244, 21.854], [8.744, 1.804, 23.376], [6.993, 7.375, 21.552], [6.995, 2.13, 21.56], [8.808, 0.708, 19.047], [5.855, 7.49, 15.618], [-0.058, 10.155, 19.137], [5.246, 1.805, 23.377], [1.744, 9.867, 23.303], [7.727, 7.364, 17.329], [5.073, 4.362, 15.939], [3.488, 9.9, 21.35], [7.919, 7.704, 15.228], [3.813, 8.318, 17.038], [2.185, 8.65, 19.407], [0.692, 10.285, 14.364], [6.964, 0.241, 13.118], [2.93, 2.105, 11.933], [9.042, 7.35, 18.488], [0.981, 2.236, 13.842], [0.203, 4.567, 13.628], [3.442, 6.53, 14.656], [9.758, 6.505, 12.304], [6.58, 3.41, 15.87], [4.277, 8.228, 15.224], [2.005, 4.28, 15.274], [3.046, 5.795, 17.352], [8.135, 4.444, 13.159], [0.066, 8.175, 10.606], [8.939, 0.039, 13.165], [3.55, 5.081, 15.793], [5.339, 0.191, 16.47], [5.711, 8.936, 11.663]]}, "run_times": ["melt and quench of 2 cells with the learned potential PET-MAD, 64 runs (165 atoms): 2,112 to 6,407 s each on 4 vCPUs (AMD EPYC, Intel Xeon).", "r²SCAN relaxation, 128 runs (165 atoms): 99 to 1,020 s each on 16 vCPUs (AMD EPYC, Intel Xeon).", "HSE06 single point, 3 runs (165 atoms): 383 to 416 s each on 16 vCPUs (AMD EPYC)."]}